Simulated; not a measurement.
{"formula": "PdAuGe2", "space_group": "P-3m1", "property": "optical response and colour of a metal", "method": {"name": "r²SCAN", "program": "dft", "known_error": "In our tests on 21 metals, its reflectance near 633 nm missed the measured one by 4 percentage points in the median, but by 19 to 28 in copper, TiN and AuAl₂, and in an earlier test by 38 in VN."}, "notes": ["The spectrum is that of independent particles, without local fields or spin–orbit coupling. The free electrons' damping isn't calculated, but taken as 0.1 eV. The transitions between bands are smeared by 0.1 eV, and their lifetimes, which would smooth peaks and dips, are left out.", "A reflectance is a flat surface's at normal incidence, and the colour is that of its mirror reflection in daylight. They and ε are means over polarisations. The film is free-standing and has that mean ε, and the sunlight is AM1.5G. The sphere is far smaller than the wavelength, and a value for a range is a mean over photon energy.", "r²SCAN puts the filled d bands of Au too high, so any transitions from them begin too low, in a true metal by some tenths of an eV.", "The lowest plasmon is taken as the first energy at which ε₁ rises through zero with an ε₂ under 2, or under 5 if that zero is sharp. The strongest peak of energy loss can lie far higher. Over 8 eV ε₁ often grazes zero, so the plasmon can be many eV wide, and another zero could have counted. Its energy hasn't been tested against measurement."], "values": {"unscreened_plasma_energy_of_free_electrons_eV": 6.85, "least_unscreened_plasma_energy_over_polarisations_eV": 6.31, "polarisation_of_plasmon_and_onset": "across c", "lowest_plasmon_eV": 11.48, "interband_onset_eV": null, "reflectance_percent": {"450 nm": 67, "550 nm": 73, "633 nm": 72, "650 nm": 72}, "permittivity_at_633_nm": {"ε1": -16, "ε2": 21}, "interband_ε2": {"0.5 eV": 49, "0.75 eV": 44, "1 eV": 41, "1.25 eV": 44, "1.5 eV": 30, "2 eV": 20, "3 eV": 8.6, "5 eV": 5.8}, "plasmonic_quality_−ε1/ε2_at_633_nm": 0.76, "colour_CIELAB": {"L*": 88, "a*": -3, "b*": 5, "C*": 6}, "sunlight_absorbed_by_an_opaque_piece_percent": 27, "daylight_through_a_10_nm_film_percent": 21, "width_of_hyperbolic_range_eV": 0.0, "absorption_of_a_small_sphere_in_water_um2_per_um3": {"400 to 700 nm": 17, "700 to 1350 nm": 3.5}, "mean_interband_ε2_from_800_to_2500_nm": 42}, "structure": {"cell": {"a": 3.85, "c": 5.62}, "sites": [["Pd", "1a", 0, 0, 0], ["Au", "1b", 0, 0, 0.5], ["Ge", "2d", "1/3", "2/3", 0.2348]], "relaxed_in": "r²SCAN", "starting_structure": "a guess, made by putting other elements into another crystal's structure, and relaxing or resizing it with learned potentials"}, "ground_state": {"method": "r²SCAN", "program": "dft", "energy_above_hull_meV_per_atom": 93, "magnetic_order": "none"}, "notes_on_the_results": {"notes": ["The free electrons' plasma energy is 6.85 eV (7.1 across c and 6.3 along c). The plasmon is given for light polarised across c, where the crystal conducts best. With the transitions between bands, the lowest plasmon lies at 11.48 eV, where that polarisation's ε₁ rises through zero and ε₂, with the free electrons' part, is 1.8.", "For light polarised across c, the ε₂ of the transitions between bands is already over 1 at 0.3 eV, the lowest energy that is looked at, so no onset is given. A clear window, in which it stays under 1 just above the plasmon, is looked for only where the plasmon lies under 5 eV.", "At 633 nm, by axis, ε is −23 + 19i across c and −1.5 + 24i along c. Depending on the polarisation, it reflects 79% across c and 58% along c, a contrast of 21 points.", "The absorption of a small sphere of it in water has no strong, clear peak between 0.5 and 5 eV, but rises to 92 μm² per μm³ by 5 eV. The sphere's plasmon needs ε₁ near −3.5 and a small ε₂.", "From 4.00 eV to 4.45 eV, ε₁ is negative for one polarisation and positive for another, and that is the widest of several such stretches. But to count as hyperbolic it has to be larger in size than ε₂ in both, and no such range is 0.05 eV wide. Within that stretch it comes nearest at 4.20 eV, where ε is −4.3 + 6.4i across c and 1.3 + 9.0i along c."]}, "run_times": {"this_property": ["r²SCAN single point with independent-particle optics (4 atoms, 972 k-points, 61 bands, k·p interpolation between the k-points): 34 s on 4 vCPUs (AMD EPYC)."]}}